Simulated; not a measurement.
{"formula": "Ni3VTe2Se2", "space_group": "Cmm2", "property": "band gap", "method": {"name": "HSE06, without phonons or spin–orbit coupling", "program": "dft", "known_error": "In our tests on 44 magnetic insulators of 3d metals, HSE06 missed the measured gap, mostly an edge of absorption, by 0.7 eV on average, and was usually too wide."}, "notes": ["The least direct gap is taken within one spin.", "Spin–orbit coupling, which is left out, may narrow or close this gap.", "In our tests on 257 tellurides, it took 0.2 eV off the gap in the median, and up to 0.6.", "HSE06 can open a false gap in a magnetic chalcogenide, pnictide or intermetallic compound of V, Cr, Fe, Co or Ni that is really a metal, or make a real gap far too wide: in one of our tests three times the measured one.", "HSE06 with spin–orbit coupling isn't set up here for magnets.", "Coordinates of k are in the reciprocal axes of the conventional cell.", "The remaining notes are on the crystal's structure and ground state.", "Without a U, r²SCAN can turn an insulating sulfide or selenide with moments into a metal, as r²SCAN did GaV₄S₈ in our tests, though most such metals had no gap in HSE06 either.", "r²SCAN can give a metal moments that are too large, or that the real one lacks, and can choose the wrong order."], "caution": "Some of these results are doubtful; see the notes after them.", "values": {"band_gap_eV": 0.39, "gap_type": "indirect, but nearly direct", "valence_top_at": "zone-boundary point k = (0, 1, 0.5)", "conduction_bottom_at": "zone-boundary point k = (0.5, 0.5, 0.5)", "least_direct_gap_eV": 0.4, "least_direct_gap_at": "zone-boundary point k = (0, 1, 0.5)", "band_gap_with_spin_orbit_eV": null, "sizes_of_the_largest_moments_within_atomic_spheres_μB": {"Ni": 0.96, "V": 0.14}}, "structure": {"cell": {"a": 7.87, "b": 7.894, "c": 5.569}, "sites": [["Ni", "2a", 0, 0, 0], ["Ni", "4c", 0.25, 0.25, 0.4735], ["V", "2a", 0, 0, 0.4885], ["Te", "4e", 0, 0.2641, 0.7519], ["Se", "4d", 0.2425, 0, 0.2449]], "relaxed_in": "r²SCAN", "starting_structure": "a calculated one from the Open Quantum Materials Database"}, "ground_state": {"method": "r²SCAN", "program": "dft", "energy_above_hull_meV_per_atom": 74, "band_gap_eV": 0.0, "band_gap_with_spin_orbit_eV": 0.0, "magnetic_order": "ferromagnetic"}, "notes_on_the_results": {"notes": ["Both edges belong to the minority spin.", "HSE06's run for the gap ends with other moments than the ground state's: the net moment per formula unit goes from 2.63 to 3.00 μB."]}, "run_times": {"this_property": ["HSE06 single point with band energies, 3 runs (8 atoms, 108 k-points, spin-polarised): from 97 s to 2.4 min (both of those: bands at 9 k-points) on 16 vCPUs (AMD EPYC), summing to 5.9 min.", "PBEsol+U single point, 4 runs (8 atoms, 3×3×3 k-mesh, spin-polarised): 9 to 13 s each on 4 vCPUs (AMD EPYC), summing to 46 s.", "PBEsol+U search for the lowest filling of the orbitals (8 atoms, 3×3×3 k-mesh, spin-polarised, light settings): 24 s on 4 vCPUs (AMD EPYC).", "Together these used 99 vCPU-minutes."]}}